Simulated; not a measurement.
{"formula": "Tb3Cu3Sb4", "space_group": "I-43d", "property": "point defect", "of": {"defect": "C on Sb's site"}, "method": {"name": "r²SCAN supercell at one k-point, searched from several starting structures in PBEsol, corrected for its size, and set against HSE06's band edges", "program": "VASP 6.6.1, with our DFT code for the band edges and the permittivity, and pydefect 0.10.1 for the correction", "known_error": "Twenty-four acceptors' levels were 0.26 eV from measured ones on average, and mostly too deep; formation energies were 0.5 eV off for Schottky and Frenkel pairs, nearly all in halides, and a like calculation of neutral oxygen vacancies was 0.8 eV off."}, "notes": ["The remaining notes are on the crystal's structure and ground state.", "Tb is calculated as trivalent, with its 4f electrons held in the core, so their moment and levels are left out. Its PAW file is pslibrary's, regenerated with an added f projector that was set by agreement with VASP.", "With spin–orbit coupling a gap in r²SCAN is usually too narrow, so it needn't be nearer the real one than the gap without.", "The ground state's values with spin–orbit coupling are our DFT code's without it, plus the changes that VASP finds in r²SCAN, since our DFT code can't add it with our PAW files that hold 4f electrons in the core."], "caution": "Some of these results are doubtful; see the notes after them.", "values": {"host_band_gap_eV": 0.58, "stable_charges": [0, -1], "transition_levels": [{"charges": "0/-1", "above_valence_band_eV": 0.35, "below_conduction_band_eV": 0.23}], "formation_energy_with_fermi_level_at_valence_band_top_eV": {"+1": 4.52, "0": 4.38, "-1": 4.74}, "formation_energy_with_fermi_level_in_mid_gap_eV": 4.38, "growth_for_these_energies": {"favours_the_defect": "most", "chemical_potentials_from_elements_at_0_K_eV": {"C": 0.0, "Sb": -0.12}, "in_equilibrium_with": ["elemental C", "elemental Cu", "solid TbSb from the Materials Project"]}, "unpaired_electrons": {"0": 1, "-1": 0}}, "structure": {"cell": {"a": 9.564}, "sites": [["Tb", "12a", 0.375, 0, 0.25], ["Cu", "12b", 0.875, 0, 0.25], ["Sb", "16c", 0.0787, 0.0787, 0.0787]], "relaxed_in": "r²SCAN", "starting_structure": "a calculated one from the Materials Project"}, "ground_state": {"method": "r²SCAN", "program": "our DFT code", "energy_above_hull_meV_per_atom": 0, "magnetic_order_without_4f_moments": "none"}, "notes_on_the_results": {"notes": ["Charges from +1 to −1 were calculated, in a supercell of 60 atoms whose images lie 9.6 Å apart. There, at one mean-value k-point, away from Γ, VASP relaxed ten defect structures with PBEsol, and then, with r²SCAN, the best at each charge that the defect held. A relaxation stops, often at its first step in the second functional, once it is predicted to gain under 4 meV more in the first or 8 meV in the second, and that gain is counted. One that runs out of steps may have up to 50 meV left. The size correction (after Kumagai and Oba) uses a static permittivity of 27, from our DFT code's perturbation theory with r²SCAN. That functional gives this crystal a direct gap of only 0.46 eV, so the permittivity is a rough one, from a coarse k-mesh that avoids the points of high symmetry.", "Aligned by the mean electrostatic potential, HSE06's valence-band top lies 0.16 eV below r²SCAN's, and its conduction-band bottom 0.01 eV above r²SCAN's, whose gap is 0.41 eV with the supercell's settings. These values leave out spin–orbit coupling, which narrows the ground state's gap by 0.10 eV. The 4f electrons of Tb are held in the core, so any band edge, level or trapping that they would bring is left out. Unless it is said below, a deep level stays put while those edges move, so its depth changes by that edge's shift.", "No positive state was found to be stable in the gap (though the crossing (+1/0) lies only 0.14 eV inside the valence band).", "At a charge of −1, it has 3 Cu at 1.95 to 2.19 Å and 3 Tb at 2.49 to 2.67 Å, where Sb had 3 Cu at 2.65 Å and 6 Tb at 3.26 to 3.36 Å (of which 3 Tb are now 4.00 to 4.27 Å away), and lies 0.9 Å off the site, and one Cu atom has moved 1.0 Å towards the defect's site. At a charge of 0, with one unpaired electron and 41% of the atoms' spin on one C, it has 3 Cu at 2.10 to 2.18 Å and 3 Tb at 2.63 to 2.70 Å, where Sb had 3 Cu at 2.65 Å and 6 Tb at 3.26 to 3.36 Å (of which 3 Tb are now 4.11 to 4.16 Å away), and lies 0.9 Å off the site.", "At a charge of −1 the defect can capture a hole from the valence-band top, which frees 0.35 eV. Its luminescence isn't settled, since with the atoms held the charge of 0 didn't stay on the defect, so these numbers are only for information. The atoms then move, by 5.7 amu^½ Å in mass-weighted distance, and give 0.18 eV to phonons, so the emission peaks at 0.18 eV. By the forces that set off that motion, the phonons' mean energy is 6 meV, and so the Huang–Rhys factor is 30. That makes the band 0.08 eV wide at half its height in the cold, and 0.23 eV at 300 K. The two states' parabolas cross 0.04 eV up, which is the classical barrier to capture without light. Any error in HSE06's gap passes into these energies.", "At a charge of +1, where it isn't stable, the last carriers may be the band's own, which only so small a cell holds near the defect. Only the nearest neighbours are listed, so longer bonds may be left out.", "The remaining notes are on the crystal's structure and ground state.", "The ground state's band edges weren't searched for again with spin–orbit coupling, so its gap with that may be too wide.", "Without spin–orbit coupling, a narrow gap in r²SCAN of a compound of Sb, Te, Hg or Tl can be too wide as well as too narrow."]}, "run_times": {"this_property": ["Our DFT code, r²SCAN single point (20 atoms, 3×3×3 k-mesh): 27 s on 4 vCPUs (Intel Xeon).", "Our DFT code, HSE06 single point with band energies (20 atoms, 32 k-points, bands at 1 k-point): 5.8 min on 16 vCPUs (Intel Xeon).", "Our DFT code, r²SCAN single point with band energies (20 atoms, 4×4×4 k-mesh, bands at 4 k-points): 62 s on 4 vCPUs (Intel Xeon).", "Our DFT code, r²SCAN DFPT permittivity and Born charges with their ground state (20 atoms, 3×3×3 k-mesh): 4.4 min on 16 vCPUs (AMD EPYC).", "Our DFT code, r²SCAN DFPT Γ-point phonons with their ground state (20 atoms, 3×3×3 k-mesh): 13 min on 16 vCPUs (AMD EPYC).", "pydefect, finite-size charge corrections, 9 runs: 2 to 3 s each on 4 vCPUs (AMD EPYC), summing to 20 s.", "Its runs, timed or not, include those on the perfect crystal, and any on an element, but not those behind its hull of competing phases."]}}